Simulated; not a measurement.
{"film": "amorphous In–Ga–Zn oxide (In:Ga:Zn = 5:1:6)", "defect": "one added H", "method": "Plane-wave PAW DFT in VASP 6.6.1, with the potentials In_d, Ga_d_GW, Zn, O and H, at 450 eV, in a periodic amorphous cell of about 72 metal atoms, made self-consistent at the one k-point (¼, ¼, ¼). Each run begins with a rough one in PBEsol, which in a charged cell gives a BRMIX warning, as it starts from neutral atoms. Every run is a single point at a structure that r²SCAN relaxed in our DFT code, in a cell that a learned potential had quenched. A defect's structure is a minimum from a search about one site. It needn't be the lowest there, nor its charge the stable one. The cell has one defect for about 100 O, and a uniform background cancels any charge. Its O are matched to the perfect film's by the least movement, which also names any vacant site, and a distance from the defect is from the nearest of that site and its H. The O K edge is the absorption of X-rays by one O's 1s electron, in the dipole approximation, as the mean of three polarisations. The cell is made self-consistent, without spin, with a whole 1s electron or half of one taken from that O and from the cell, in the meta-GGA r²SCAN or LAK. With that density held, the empty levels are found at four special k-points. A line's energy is its level, plus the cost in total energy of the whole hole in the same functional, plus one constant for each method, which puts crystalline ZnO's highest peak at 537.6 eV, the median of seven published spectra, which span 1.1 eV. Lines are Gaussians, 1 eV wide at half height, and there are no vibrations or excitations of a second electron. Everything is for 528 to 548 eV. The edge is where the cross-section first reaches 0.25 Mb, the mean energy is weighted by it, and a peak is a maximum that stands out by 3% of the highest. An initial-state shift is the depth of r²SCAN's 1s level with no hole, less the mean in the perfect cell. For that, the levels of the half of the atoms that lie furthest from the defect are aligned with the perfect cell's. The O is the hydroxyl's, or at a vacancy the one within 4 Å whose level the vacancy changes most, up or down. It's compared with the O at the same site of the perfect film. A film's spectrum would be the mean over all its O. The initial-state shifts aren't corrected for the charged defect's periodic images or background. In, Ga and Zn count as bonded to O within 2.65, 2.35 and 2.5 Å, and to H within 2.45, 2.2 and 2.25, and H to O within 1.3.", "film's_making": "The film is modelled by 7 cubic, periodic and stoichiometric cells of 162 atoms, with no surface and no hydrogen of their own. A learned potential cooled each from a melt, at 10 K/ps from 1,900 to 700 K, at no pressure. 1 more of this film's cells was dropped for beginning to crystallise. r²SCAN relaxed the cells to zero pressure, though a cube keeps a shear stress of about 1 GPa, and aged them: it put a vacancy (neutral, and +2) or a proton at each O, or a hydride beside each metal atom, relaxed, undid that and relaxed again, and kept any form that was over 0.04 eV lower with no O–O or metal–metal bond. A wider search can still find lower ones. A sputtered or ALD film isn't made so, and its structure may differ.", "known_errors": "At three sites in r²SCAN with a whole hole, a 3×3×3 mesh in place of the four k-points changed the cross-section by 1% on average, and moved the edge and peaks by at most 0.1 eV, though a faint peak can come or go. No larger cell was tried, and no second code has repeated a spectrum.", "lab_check": "Six measured peaks of crystalline β-Ga₂O₃, In₂O₃ and Mg(OH)₂ were compared with our nearest ones. On the scale that we had fixed beforehand, from the highest peaks of ZnO and MgO, r²SCAN's with a whole hole were 1.0 eV off on average, or 30% of the peaks' spacing, which misses our bar of 15%. That matched different peaks of MgO, so after seeing the spectra we set the scale here on ZnO alone. On it the miss is 0.5 eV (15%) with a whole hole in either functional, which is no fresh test. Half a hole does as well on the oxides, but gives no separate first peak in the hydroxide. The heights weren't checked, and we found no measured spectrum of a film like these or of a defect.", "series": "O K edges: added H atoms in amorphous In–Ga–Zn oxide (In:Ga:Zn = 5:1:6)", "cell": {"name": "cell 7, site 139, from a later search", "atoms_with_no_defect": "In30 Ga6 Zn36 O90", "side_Å": 12.73, "film's_density_g/cm³": 6.14}, "charge": "+1", "hydrogen_is": "a hydroxyl", "atoms_within_4_Å_of_the_defect_or_described_below,_by_their_numbers_in_this_cell,_xyz_in_Å": "H 162: 0.00 0.00 0.00; O 90: -0.49 -0.34 -0.77; O 128: 1.58 0.80 0.97; O 111: -1.68 -0.87 1.84; In 24: -2.58 -0.60 -0.04; Zn 70: 1.74 2.03 -0.56; In 8: 1.44 -1.30 -2.00; In 25: -0.49 1.13 -2.53; O 77: 1.75 0.83 -2.14; O 146: -0.11 2.67 -1.09; Ga 33: 0.60 1.55 2.36; O 140: -1.14 1.97 2.01; Ga 31: 2.75 -0.59 1.21; Zn 58: -1.53 2.67 0.23; O 85: 2.56 -1.77 -0.25; In 10: -0.24 -2.07 2.68; O 139: -3.03 1.57 -0.40; O 76: -0.28 -0.83 -3.34; O 97: 1.95 -1.71 2.47; O 110: 0.14 -3.46 1.15; Zn 41: -2.50 0.81 2.77; O 72: 0.62 0.41 3.77; O 130: -3.15 -1.19 -1.89", "O": "atom 90", "is": "a hydroxyl's O", "neighbours_(and_how_many_O_each_metal_has)": "In at 2.23 Å (6 O), In at 2.30 Å (6 O), In at 2.48 Å (6 O); H at 0.974 Å", "from_the_defect_Å": 0.97, "in_the_perfect_film": "Zn at 2.04 Å (4 O), In at 2.11 Å (6 O), In at 2.30 Å (6 O), In at 2.36 Å (6 O)", "moved_from_there_Å": 0.63, "initial-state_shift_in_r²SCAN_eV": 0.71, "of_which_the_change_from_the_perfect_film_eV": 0.94, "absorption_in_the_perfect_film": {"cross-section_in_Mb_at_every_0.5_eV_from_528_eV": {"r²SCAN, whole hole": "0.00 0.00 0.00 0.00 0.02 0.06 0.15 0.32 0.58 0.89 1.27 1.25 0.84 0.57 0.51 0.56 0.62 0.62 0.66 0.65 0.62 0.58 0.50 0.44 0.44 0.43 0.42 0.41 0.36 0.34 0.34 0.33 0.34 0.36 0.34 0.32 0.33 0.37 0.42 0.45 0.48", "r²SCAN, half a hole": "0.00 0.00 0.00 0.02 0.05 0.11 0.21 0.35 0.54 0.91 1.33 1.33 1.00 0.76 0.70 0.73 0.73 0.77 0.81 0.81 0.79 0.71 0.60 0.57 0.55 0.55 0.53 0.48 0.42 0.42 0.39 0.39 0.42 0.40 0.37 0.35 0.38 0.41 0.44 0.49 0.51", "LAK, whole hole": "0.00 0.00 0.00 0.00 0.02 0.07 0.16 0.33 0.59 0.92 1.29 1.24 0.82 0.56 0.50 0.55 0.60 0.60 0.62 0.61 0.58 0.55 0.47 0.40 0.41 0.41 0.40 0.39 0.36 0.34 0.34 0.32 0.33 0.36 0.35 0.32 0.33 0.37 0.42 0.46 0.48"}, "peaks_in_eV_(and_Mb)": {"r²SCAN, whole hole": "533.2 (1.34), 537.2 (0.66)", "r²SCAN, half a hole": "533.2 (1.39), 537.0 (0.81)", "LAK, whole hole": "533.2 (1.35), 537.1 (0.63)"}, "edge_eV": {"r²SCAN, whole hole": 531.32, "r²SCAN, half a hole": 531.17, "LAK, whole hole": 531.29}, "mean_energy_eV": {"r²SCAN, whole hole": 538.15, "r²SCAN, half a hole": 538.15, "LAK, whole hole": 538.12}}, "absorption_with_the_defect": {"cross-section_in_Mb_at_every_0.5_eV_from_528_eV": {"r²SCAN, whole hole": "0.00 0.00 0.00 0.00 0.00 0.00 0.00 0.00 0.02 0.05 0.14 0.32 0.59 0.92 1.21 1.28 1.23 1.01 0.81 0.79 0.91 1.09 0.98 0.73 0.63 0.59 0.52 0.46 0.42 0.39 0.37 0.33 0.29 0.28 0.31 0.34 0.36 0.39 0.36 0.35 0.38", "r²SCAN, half a hole": "0.00 0.00 0.00 0.00 0.00 0.00 0.00 0.01 0.04 0.08 0.17 0.31 0.50 0.74 0.90 0.88 0.83 0.85 0.88 0.83 0.93 1.22 1.32 1.16 1.02 0.88 0.76 0.68 0.64 0.57 0.50 0.40 0.36 0.37 0.38 0.39 0.42 0.40 0.39 0.42 0.44", "LAK, whole hole": "0.00 0.00 0.00 0.00 0.00 0.00 0.00 0.00 0.01 0.05 0.12 0.28 0.55 0.90 1.26 1.42 1.35 1.04 0.76 0.72 0.82 0.99 0.95 0.73 0.60 0.56 0.51 0.45 0.42 0.39 0.36 0.35 0.31 0.28 0.29 0.32 0.35 0.38 0.37 0.35 0.37"}, "peaks_in_eV_(and_Mb)": {"r²SCAN, whole hole": "535.5 (1.28), 538.6 (1.10), 546.5 (0.39)", "r²SCAN, half a hole": "535.1 (0.91), 536.9 (0.88), 538.9 (1.33)", "LAK, whole hole": "535.6 (1.42), 538.7 (1.02)"}, "edge_eV": {"r²SCAN, whole hole": 533.35, "r²SCAN, half a hole": 533.29, "LAK, whole hole": 533.43}, "mean_energy_eV": {"r²SCAN, whole hole": 538.99, "r²SCAN, half a hole": 539.58, "LAK, whole hole": 538.97}}, "change_from_the_perfect_film_eV": {"edge": {"r²SCAN, whole hole": 2.02, "r²SCAN, half a hole": 2.13, "LAK, whole hole": 2.13}, "mean energy": {"r²SCAN, whole hole": 0.84, "r²SCAN, half a hole": 1.43, "LAK, whole hole": 0.84}}, "run_times": ["r²SCAN ground state, with core levels and field gradients, in VASP, 2 runs (162 to 163 atoms): 623 to 646 s each on 16 vCPUs (AMD EPYC, Intel Xeon).", "r²SCAN single point with a core hole, and its absorption at that density, in VASP, 2 runs (162 to 163 atoms): 1,272 to 1,927 s each on 16 vCPUs (Intel Xeon).", "r²SCAN single point with half a core hole, and its absorption at that density, in VASP, 2 runs (162 to 163 atoms): 1,448 to 2,020 s each on 16 vCPUs (AMD EPYC, Intel Xeon).", "LAK single point with a core hole, and its absorption at that density, in VASP, 2 runs (162 to 163 atoms): 2,253 to 2,451 s each on 16 vCPUs (AMD EPYC).", "LAK ground state, with core levels and field gradients, in VASP, 2 runs (162 to 163 atoms): 729 to 744 s each on 16 vCPUs (AMD EPYC)."]}